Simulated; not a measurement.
{"formula": "LaZnPO", "space_group": "P4/nmm", "property": "lattice thermal conductivity", "of": {"temperature_K": 600}, "method": {"name": "the phonons' Boltzmann equation with three-phonon, four-phonon and isotope scattering, and wave-like tunnelling between branches, on forces from r²SCAN", "program": "The DFT code, phono3py 4.13 and FourPhonon 1.3, with our own scripts for the force constants", "known_error": "In our test of r²SCAN near 300 K on 7 crystals with such strongly damped phonons, it was typically a factor of 1.4 from the measured value, and mostly too low."}, "notes": ["The crystal is taken as perfectly ordered, and any mixing of its elements on one kind of site, as in a solid solution, would usually lower the conductivity, and greatly if their masses differ widely.", "The conductivity is a mean over directions, for the perfect lattice as it is at 0 K, whether or not that survives to this temperature.", "The force constants were fitted to the forces in 90 randomly displaced supercells, with Born charges found by perturbation theory with r²SCAN.", "The strongest bonds set the cubic forces' share, which says little of a loosely held atom.", "The carriers' medians are weighted by the heat that each mode carries, and that of the free path needn't be the product of the other two. These medians follow whichever modes still carry the heat, so more scattering can raise them.", "The carriers' speed along a direction is only its part that way, and the figures that name no direction are of the mean.", "Branches are counted from the lowest at each wavevector.", "The phonons' mesh has 1,183 wavevectors, and a listed mode's share of the heat is that of all its equivalent wavevectors together. The modes nearest Γ also stand for the longer waves that the mesh misses, so their shares, and those of the lowest frequencies, depend on the mesh.", "Tunnelling between branches is in the conductivity, and is left out of the shares of the heat and of the medians.", "The grains' walls are taken to scatter every phonon. The values by axis within one grain have the bulk crystal's tunnelling.", "Wavevectors q are in the reciprocal axes of the conventional cell."], "caution": "Some of these results are doubtful; see the notes after them.", "values": {"conductivity_W_per_m_K": 3.8, "conductivity_by_axis_W_per_m_K": {"a": 4.8, "b": 4.8, "c": 1.8}, "isotopically_pure_conductivity_W_per_m_K": 3.8, "conductivity_in_100_nm_grains_W_per_m_K": 3.1, "conductivity_by_axis_within_one_100_nm_grain_W_per_m_K": {"a": 4.0, "b": 4.0, "c": 1.1}, "frequency_below_which_heat_is_carried_in_100_nm_grains_cm-1": {"50%": 80, "90%": 357}, "percent_of_heat_by_the_lowest_three_branches_in_100_nm_grains": 51, "lattice_thermal_diffusivity_mm2_per_s": 1.7, "isochoric_heat_capacity_MJ_per_m3_K": 2.22, "heat_carriers": {"median_free_path_nm": 13, "median_speed_km_per_s": 2.5, "median_lifetime_ps": 5.8, "percent_of_heat_capacity_that_carries_half_the_heat": 2.8}, "heat_carriers_along_the_best_direction": {"median_speed_km_per_s": 2.0, "median_lifetime_ps": 5.1, "percent_of_heat_capacity_that_carries_half_the_heat": 2.6}, "heat_carriers_along_the_worst_direction": {"median_speed_km_per_s": 2.0, "median_lifetime_ps": 19, "percent_of_heat_capacity_that_carries_half_the_heat": 0.12}, "frequency_below_which_heat_is_carried_cm-1": {"50%": 69, "90%": 343}, "percent_of_heat_by_frequency_cm-1": {"0 to 50": 34, "50 to 100": 37, "100 to 150": 9, "150 to 200": 2, "200 to 250": 1, "250 to 300": 1, "300 to 350": 5, "350 to 400": 5, "over 400": 4}, "percent_of_heat_by_branch": {"1": 19, "2": 19, "3": 21, "4": 6, "5": 5, "6": 5, "7 to 24": 24}, "modes_that_carry_the_most_heat": [{"branch": 3, "at": "q = (0, 0, 1/7)", "equivalent_wavevectors": 2, "frequency_cm-1": 22, "speed_km_per_s": 4.2, "lifetime_ps": 110, "percent_of_heat": 3.9}, {"branch": 3, "at": "q = (1/13, 0, 0)", "equivalent_wavevectors": 4, "frequency_cm-1": 35, "speed_km_per_s": 5.4, "lifetime_ps": 18, "percent_of_heat": 2.7}, {"branch": 3, "at": "q = (1/13, 0, 1/7)", "equivalent_wavevectors": 8, "frequency_cm-1": 40, "speed_km_per_s": 4.8, "lifetime_ps": 12, "percent_of_heat": 2.3}, {"branch": 1, "at": "q = (1/13, 0, 1/7)", "equivalent_wavevectors": 8, "frequency_cm-1": 22, "speed_km_per_s": 2.6, "lifetime_ps": 39, "percent_of_heat": 2.3}, {"branch": 2, "at": "q = (1/13, 0, 0)", "equivalent_wavevectors": 4, "frequency_cm-1": 18, "speed_km_per_s": 2.8, "lifetime_ps": 51, "percent_of_heat": 2.2}, {"branch": 3, "at": "q = (1/13, 1/13, 0)", "equivalent_wavevectors": 4, "frequency_cm-1": 46, "speed_km_per_s": 4.8, "lifetime_ps": 21, "percent_of_heat": 2.1}, {"branch": 3, "at": "q = (1/13, 1/13, 1/7)", "equivalent_wavevectors": 8, "frequency_cm-1": 49, "speed_km_per_s": 4.4, "lifetime_ps": 14, "percent_of_heat": 2.0}, {"branch": 2, "at": "q = (1/13, 0, 1/7)", "equivalent_wavevectors": 8, "frequency_cm-1": 23, "speed_km_per_s": 2.6, "lifetime_ps": 22, "percent_of_heat": 1.3}], "heat_capacity_weighted_anharmonic_linewidth_percent_of_frequency": 4.5, "cubic_forces_at_classical_thermal_displacements_percent_of_harmonic": 24, "four_phonon_percent_of_heat_carrying_phonons_scattering": 12, "tunnelling_percent_of_conductivity": 5}, "structure": {"origin_choice": 2, "cell": {"a": 4.028, "c": 8.94}, "sites": [["La", "2c", 0.25, 0.25, 0.3608], ["Zn", "2a", 0.75, 0.25, 0], ["P", "2c", 0.25, 0.25, 0.8388], ["O", "2b", 0.75, 0.25, 0.5]], "relaxed_in": "r²SCAN", "starting_structure": "a calculated one from the Materials Project"}, "ground_state": {"method": "r²SCAN", "program": "dft", "energy_above_hull_meV_per_atom": 0, "magnetic_order": "none"}, "notes_on_the_results": {"notes": ["The conductivity would be 15% higher without four-phonon scattering, and 3% lower in the relaxation-time approximation.", "Our own correction for the longest sound waves, which phono3py's mesh samples poorly, gives 8% of the conductivity.", "Tunnelling isn't calculated again for the mean values without four-phonon scattering, with one isotope of each element and in grains, but is held at 0.19 W/(m K).", "By the fitted force constants, the lowest optical mode at Γ is 63 cm⁻¹, moving the atoms mostly perpendicular to c, with 51% of its kinetic energy on Zn, 35% on La and 11% on P; and the lowest mode of the waves that double the cell, at Z, is 38 cm⁻¹, moving the atoms mostly perpendicular to c, with 92% of its kinetic energy on La. Under 40 cm⁻¹ the fit can be off by tens of cm⁻¹, and can hide a weak instability.", "At 600 K its phonons are strongly damped. Heat then also shifts their frequencies, which is left out, and can change the value by a third or more.", "A separate calculation of its harmonic spectrum, by frozen waves, found no imaginary mode at its own wavevectors.", "The remaining notes are on the crystal's structure and ground state.", "At its size, the gap in r²SCAN is typically 20 to 40% too narrow, by our tests, and can be under half the real one."]}, "run_times": {"this_property": ["Drawing of randomly displaced supercells: 1 s on 4 vCPUs (AMD EPYC).", "r²SCAN single point, 82 runs: from 14 s (24 atoms, 12 k-points) to 33 s (40 atoms, 2×2×2 k-mesh) on 4 vCPUs (AMD EPYC), summing to 33 min.", "r²SCAN single point, 12 runs: from 12 s (24 atoms, 36 k-points) to 28 s (40 atoms, 3×3×3 k-mesh) on 16 vCPUs, summing to 3.3 min.", "r²SCAN DFPT permittivity and Born charges with their ground state (8 atoms, 144 k-points, 486-point k-mesh for the density and further k-points of its own for the field's response): 32 s on 16 vCPUs (AMD EPYC).", "phono3py and FourPhonon, phonon Boltzmann transport with three-phonon scattering and randomly sampled four-phonon processes, after a fit of force constants to given forces (8 atoms, 1,183 three-phonon q-points): 2.6 min on 16 vCPUs (AMD EPYC).", "Together these used 3.9 vCPU-hours."]}}